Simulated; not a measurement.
{"formula": "Cs3SnSb3", "space_group": "Cm", "property": "Bader charges", "method": {"name": "r²SCAN+rVV10, with Bader's analysis of the density", "program": "our DFT code", "known_error": "In our tests on over 100 crystals, our DFT code's and VASP's mean charges of an element differed by 0.01 e in the median, and by about 0.3 e at most, in perchlorates, where our DFT code's match a calculation with all the electrons."}, "notes": ["Sites are numbered by element in the order of the structure's list, and are given only where an element's atoms differ by 0.05 e or more.", "A Bader charge is not an oxidation state: in a salt it's usually smaller, and in an alloy it also counts how the atoms share the space.", "Our own script averages the atoms' charges, and gives any maximum of the density on a bond between two like atoms of a non-metal or metalloid to those atoms.", "Electrons between the atoms, as in an electride, count as an atom's unless the density has a maximum there.", "The values leave out spin–orbit coupling."], "caution": "The crystal's structure or ground state is in some doubt; see the notes after the results.", "structure": {"cell": {"a": 18.917, "b": 4.376, "c": 7.5, "beta": 97.83}, "sites": [["Cs", "2a", 0, 0, 0], ["Cs", "2a", 0.2918, 0, 0.7432], ["Cs", "2a", 0.5882, 0, 0.5005], ["Sn", "2a", 0.2101, 0, 0.2488], ["Sb", "2a", 0.3655, 0, 0.2462], ["Sb", "2a", 0.6714, 0, 0.0049], ["Sb", "2a", 0.9175, 0, 0.4784]], "relaxed_in": "r²SCAN+rVV10", "starting_structure": "a calculated one, made by putting other elements into a structure from the Materials Project or the Crystallography Open Database and relaxing it with the learned potential PET-OMat"}, "values": {"mean_charges_e": {"Cs": 0.69, "Sn": -0.04, "Sb": -0.68}, "charges_of_unlike_sites_e": {"Sb1": -0.35, "Sb2": -1.0, "Sb3": -0.7}, "mean_basin_volumes_Å3": {"Cs": 42.7, "Sn": 37.3, "Sb": 47.3}}, "ground_state": {"method": "r²SCAN+rVV10", "program": "our DFT code", "energy_above_hull_meV_per_atom": 28, "magnetic_order": "none"}, "notes_on_the_results": {"notes": ["The remaining notes are on the crystal's structure and ground state.", "The ground state's bands, in r²SCAN+rVV10, touch or overlap only slightly, and that functional can close a real gap."]}, "run_times": {"this_property": ["Our DFT code, r²SCAN+rVV10 single point with Bader charges (7 atoms, 135 k-points): 51 s on 4 vCPUs (Intel Xeon)."]}}